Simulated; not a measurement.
{"formula": "Ni7GeSi2", "space_group": "I4/mmm", "property": "Bader charges", "method": {"name": "r²SCAN, with Bader's analysis of the density", "program": "our DFT code", "known_error": "In our tests on over 100 crystals, our DFT code's and VASP's mean charges of an element differed by 0.01 e in the median, and by about 0.3 e at most, in perchlorates, where our DFT code's match a calculation with all the electrons."}, "notes": ["Sites are numbered by element in the order of the structure's list, and are given only where an element's atoms differ by 0.05 e or more.", "A Bader charge is not an oxidation state: in a salt it's usually smaller, and in an alloy it also counts how the atoms share the space.", "Our own script averages the atoms' charges, and gives any maximum of the density on a bond between two like atoms of a non-metal or metalloid to those atoms.", "Electrons between the atoms, as in an electride, count as an atom's unless the density has a maximum there."], "structure": {"cell": {"a": 3.647, "c": 17.551}, "sites": [["Ni", "2a", 0, 0, 0], ["Ni", "4d", 0, 0.5, 0.25], ["Ni", "8g", 0, 0.5, 0.0965], ["Ge", "2b", 0, 0, 0.5], ["Si", "4e", 0, 0, 0.1721]], "relaxed_in": "r²SCAN", "starting_structure": "a calculated one from the Alexandria database"}, "values": {"mean_charges_e": {"Ni": -0.2, "Ge": 0.15, "Si": 0.62}, "charges_of_unlike_sites_e": {"Ni1": -0.02, "Ni2": -0.27, "Ni3": -0.21}, "mean_basin_volumes_Å3": {"Ni": 11.8, "Ge": 12.9, "Si": 10.6}}, "ground_state": {"method": "r²SCAN", "program": "our DFT code", "energy_above_hull_meV_per_atom": 83, "magnetic_order": "none"}, "run_times": {"this_property": ["Our DFT code, r²SCAN single point with Bader charges (10 atoms, 800 k-points): 85 s on 4 vCPUs (Intel Xeon)."]}}